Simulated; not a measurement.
{"material": "amorphous As₂₀Ge₁₀Te₄₈S₂₂", "family": "selector and phase-change alloys", "design": {"base": "Te", "second": "Ge", "second_percent": 10, "third": "S", "third_percent": 22, "fourth": "As", "fourth_percent": 20}, "nominal_atomic_percent": {"As": 20.0, "Ge": 10.0, "S": 22.0, "Te": 48.0}, "method": "One cell of this glass, which learned potentials quenched from the melt and DFT then relaxed. One cell's values scatter about the glass's. The melts were cooled under a load, which was chosen to bring six trial glasses near their measured densities. So fast a quench leaves more disorder than a real glass has, and the composition may really crystallise or unmix. VASP then calculated the cells in r²SCAN+rVV10 at one k-point, without spin. A cell counts as relaxed if no force is over 0.15 eV/Å. A learned potential proposes how the ions follow a strain or a field, and directions in which it slides are pinned. That can leave one cell's modulus a fifth too high. The moduli are Voigt's averages, an upper bound. Neighbours are counted within 0.4 Å of the sum of their covalent radii but not across four-membered rings, and their means are over the atoms. The mean bond length averages each kind of bond's median. The formation energy is from the elements' crystals and molecules, whose runs had their own cutoff and k-meshes, with no correction. The electrons' responses are plain r²SCAN's. The spectrum is of independent electrons on a finer mesh, with the empty bands raised by HSE06's shift. Tauc's line is fitted where α is 100,000 to 400,000 per cm. The index is at 1550 nm, from that spectrum alone. The index leaves out the defects' absorption, below the Tauc gap or under 0.25 eV in r²SCAN. A nearly gapless cell's index can be a fifth from the others'.", "check_against_measurements": {"summary": "Against measurements on chalcogenide films and glasses, this method's mean error, and its root-mean-square error in a change, were: density 3% low and 4% (32 cases, and 1 with no value); Young's modulus 14% low and 20% (32 cases); index 7% high and 11% (18 cases); dielectric constant κ 4% high and 24% (8 cases, and 2 with no value); Tauc gap 22% low and 29% (27 cases). Over amorphous materials of all sorts, they were 1% high and 2% for 50 bond lengths, and 1% high and 13% for 53 coordination numbers. Between like materials the Tauc gap did no better than predicting no change. There were too few cases to judge dielectric constant κ. No formation energy or thermal conductivity was compared.", "properties": {"density": {"bar": "met", "least_change_taken_as_resolved": "10%"}, "Young's modulus": {"bar": "missed, with an error in a change of 20%, against a bar of 13% and 44% for predicting no change", "least_change_taken_as_resolved": "22%"}, "refractive index": {"bar": "missed, with an error in a change of 11%, against a bar of 3.5% and 22% for predicting no change", "least_change_taken_as_resolved": "13%"}, "mean bond length": {"bar": "missed, with an error in a change of 2.7% among films, against a bar of 2% and 22% for predicting no change", "least_change_taken_as_resolved": "4%"}, "mean coordination number": {"bar": "missed, with an error in a change of 13% (15% among films), against a bar of 10% and 69% for predicting no change", "least_change_taken_as_resolved": "17%"}}, "failed": {"Tauc gap, between like materials": "an error in a change of 29%, against a bar of 9% and 24% for predicting no change"}}, "atoms_in_the_cell": {"As": 20, "Ge": 10, "S": 22, "Te": 48}, "density_g_per_cm3": 4.775, "youngs_modulus_gpa": 20.506, "mean_coordination": 2.42, "mean_bond_length_angstrom": 2.532, "formation_energy_ev_per_atom": -0.0, "bulk_modulus_gpa": 16.383, "shear_modulus_gpa": 7.94, "failures": [], "structure_from_the_learned_potential": {"cubic_cell_side_angstrom": 14.559, "positions_angstrom": {"As": [[9.575, 13.311, 2.735], [0.638, 3.074, 4.834], [9.741, 2.993, 9.006], [5.026, 4.048, 1.723], [3.222, 2.199, 13.092], [5.347, 1.877, 11.782], [3.57, 13.968, 10.929], [4.836, 8.546, 9.433], [2.892, 3.651, 11.036], [8.957, 2.014, 6.872], [7.685, 6.001, 4.338], [0.215, 2.921, 8.555], [4.402, 11.741, 0.917], [11.924, 5.32, 13.187], [2.314, 11.942, 10.129], [0.147, 0.112, 1.561], [5.183, 9.103, 3.547], [7.179, 10.11, 14.191], [6.085, 5.096, 10.292], [13.075, 6.419, 5.821]], "Ge": [[10.041, 6.721, 10.821], [12.292, 2.238, 0.238], [12.69, 10.461, 6.111], [13.518, 2.929, 11.619], [9.581, 14.457, 9.737], [14.281, 12.134, 8.056], [10.163, 12.085, 11.477], [9.651, 8.881, 1.889], [12.918, 12.505, 3.22], [9.774, 8.603, 4.893]], "S": [[11.268, 13.61, 4.205], [13.065, 10.364, 3.915], [14.119, 1.922, 13.532], [12.307, 12.456, 7.034], [2.352, 0.12, 12.656], [9.172, 10.3, 3.576], [9.823, 6.146, 12.983], [6.595, 11.432, 1.371], [8.391, 1.689, 10.309], [8.489, 12.54, 10.014], [0.228, 13.707, 3.627], [7.787, 8.239, 0.807], [11.231, 14.069, 11.222], [13.544, 1.552, 9.9], [8.062, 7.695, 5.957], [10.449, 0.369, 7.758], [10.503, 7.26, 3.224], [11.399, 3.476, 11.862], [11.674, 4.341, 0.686], [13.104, 1.585, 2.22], [0.002, 10.003, 7.283], [11.068, 9.029, 6.67]], "Te": [[3.365, 8.996, 5.419], [7.779, 13.814, 4.603], [3.54, 9.124, 1.331], [2.61, 1.893, 9.122], [6.815, 3.877, 12.672], [11.563, 10.106, 10.618], [4.131, 5.254, 14.009], [2.06, 11.226, 4.42], [12.455, 6.771, 9.927], [9.054, 1.231, 1.979], [13.966, 1.263, 6.606], [14.336, 12.368, 10.637], [6.704, 0.071, 13.133], [6.807, 4.226, 6.116], [8.506, 5.368, 9.076], [7.612, 4.334, 1.652], [1.048, 10.665, 1.134], [2.471, 1.952, 2.816], [10.825, 3.083, 5.363], [2.922, 10.259, 12.061], [11.837, 4.787, 7.545], [4.747, 1.326, 1.311], [5.424, 12.373, 12.144], [1.58, 5.269, 0.629], [4.176, 12.608, 3.433], [6.471, 10.463, 6.58], [0.575, 4.94, 11.191], [6.198, 2.458, 3.966], [4.594, 12.369, 7.679], [13.061, 12.603, 0.634], [13.5, 4.775, 3.866], [5.079, 6.473, 3.768], [11.323, 9.541, 0.052], [10.183, 0.885, 14.069], [1.468, 13.851, 7.04], [0.799, 6.706, 7.024], [4.83, 6.55, 7.805], [0.295, 8.964, 13.661], [2.268, 4.449, 6.3], [6.144, 7.412, 11.482], [13.14, 7.521, 0.739], [9.18, 11.93, 13.95], [8.637, 12.106, 6.566], [1.913, 6.905, 2.783], [8.907, 9.031, 10.586], [3.992, 1.325, 5.396], [2.395, 8.164, 10.303], [5.795, 0.228, 7.576]]}}, "structure_relaxed_by_dft": {"cubic_cell_side_angstrom": 14.658, "positions_angstrom": {"As": [[9.689, 13.42, 2.901], [0.281, 3.154, 4.939], [9.986, 3.205, 9.072], [4.713, 4.14, 1.638], [3.156, 2.489, 13.079], [5.402, 1.994, 12.044], [3.543, 14.066, 11.314], [4.578, 8.509, 9.155], [2.997, 3.803, 10.94], [9.404, 1.995, 6.978], [7.694, 5.864, 4.231], [0.29, 2.505, 8.709], [4.243, 11.632, 0.821], [11.852, 5.398, 13.212], [2.376, 12.001, 10.348], [0.159, 0.554, 1.919], [5.33, 8.855, 3.486], [7.179, 10.166, 14.239], [6.137, 5.08, 10.051], [13.622, 6.651, 6.066]], "Ge": [[9.966, 6.848, 10.793], [12.329, 2.4, 0.357], [12.775, 10.412, 6.131], [13.786, 2.908, 11.835], [9.659, 0.05, 9.939], [14.443, 11.794, 8.25], [9.901, 12.239, 11.654], [9.85, 8.783, 1.646], [13.023, 12.629, 3.261], [9.859, 8.548, 4.669]], "S": [[11.387, 13.646, 4.367], [13.237, 10.483, 3.941], [14.245, 2.089, 13.884], [12.538, 12.37, 7.175], [2.128, 0.432, 12.677], [9.399, 10.271, 3.314], [9.683, 5.981, 12.856], [6.385, 11.291, 1.438], [8.526, 1.936, 10.315], [8.215, 13.049, 10.35], [0.17, 13.886, 3.772], [7.909, 8.257, 0.625], [11.218, 14.087, 11.437], [13.839, 1.317, 10.289], [8.129, 7.628, 5.737], [10.762, 0.366, 8.046], [10.577, 7.15, 3.051], [11.644, 3.509, 11.955], [11.629, 4.511, 0.683], [12.932, 1.729, 2.427], [14.533, 9.697, 7.34], [11.09, 8.956, 6.497]], "Te": [[3.461, 9.245, 5.322], [7.947, 13.926, 4.84], [3.723, 8.774, 1.38], [2.788, 1.801, 9.241], [6.819, 4.149, 12.569], [11.243, 10.309, 10.591], [4.108, 5.373, 14.001], [2.096, 11.255, 4.034], [12.399, 7.016, 10.046], [9.209, 1.22, 2.109], [14.462, 0.698, 6.845], [14.468, 11.945, 10.856], [6.621, 0.96, 14.165], [7.129, 3.964, 6.015], [8.572, 5.475, 8.901], [7.299, 4.13, 1.555], [0.722, 11.99, 14.599], [1.828, 2.355, 2.968], [11.329, 3.003, 5.488], [3.289, 10.157, 11.985], [12.189, 4.911, 7.537], [4.53, 1.276, 1.251], [5.079, 12.78, 13.152], [1.399, 5.834, 0.183], [3.94, 13.07, 3.197], [6.676, 10.479, 6.603], [0.643, 4.949, 11.237], [6.066, 2.398, 3.847], [5.012, 12.123, 8.178], [12.817, 12.748, 0.64], [13.854, 5.355, 3.821], [5.077, 6.27, 3.865], [11.514, 9.075, 14.373], [10.303, 0.909, 14.279], [1.701, 13.416, 7.367], [1.424, 6.534, 7.015], [4.914, 6.53, 7.548], [0.766, 9.198, 14.053], [2.421, 4.078, 6.2], [5.933, 7.397, 11.203], [13.664, 8.224, 1.302], [9.072, 12.038, 14.15], [8.88, 12.065, 6.63], [1.774, 7.048, 2.692], [8.671, 9.112, 10.638], [4.085, 0.878, 5.551], [2.167, 8.218, 10.233], [5.804, 0.009, 7.59]]}}, "run_times": ["melt and quench on a learned NEP in LAMMPS, and an anneal on PET-MAD-S 1.6, 6 runs (100 atoms): 761 to 1,229 s each on 4 vCPUs (AMD EPYC, Intel Xeon).", "r²SCAN+rVV10 relaxation in VASP, 6 runs (100 atoms): 1,680 to 3,949 s each on 16 vCPUs (AMD EPYC, Intel Xeon).", "a step, with no result, 4 runs: 85 to 6,088 s each on 16 vCPUs (AMD EPYC).", "r²SCAN+rVV10 elastic constants in VASP, 6 runs (100 atoms): 1,182 to 2,084 s each on 16 vCPUs (AMD EPYC, Intel Xeon).", "HSE06 levels in VASP, 4 runs (100 atoms): 197 to 271 s each on 16 vCPUs (AMD EPYC, Intel Xeon).", "r²SCAN optical spectrum in VASP, 4 runs (100 atoms): 510 to 935 s each on 16 vCPUs (AMD EPYC, Intel Xeon)."]}